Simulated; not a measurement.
{"series": "Ions by the loss of NEt2 from SiHₙ(NEt2), in the gas", "what_changes": "the number of H ligands, n", "about": "These values are gathered from the members' own records, and the series may have further members that aren't given here. A pair of members is compared in the methods that have both. The methods disagree on it if two put it in opposite orders, each by more than any stated margin, and it's otherwise too close to tell if one is within that margin. Signs are counted likewise. A percentage is null where the mean size is within the margin. Agreement between methods doesn't show that they're right.", "quantities": [{"quantity": "the threshold at 0 K of dissociative attachment, with the electron on what is lost, in eV", "methods_and_checks": ["A threshold is the least energy that an electron has to bring for the parts at rest, with no barrier or resonance calculated, and a negative one means that the step gives out energy. Single points in PySCF, in a triple-zeta basis with diffuse functions (quadruple zeta for CCSD(T)), on ωB97X-D3(BJ) structures, with a shared spin–orbit shift and, unless the value is vertical, zero-point energy. A member may never have been made. Each ion has the lowest form that any start reached. Other isomers weren't searched for, and may lie lower. Thresholds of attachment aren't checked against measurements."], "members": [{"member": "e⁻ + Si(NEt2) → Si + NEt2⁻", "ωB97M-V": 3.22, "PBE0-D3(BJ)": 3.23, "r²SCAN-D4": 3.14, "B2GP-PLYP-D3(BJ)": 3.22, "CCSD(T)": 3.17}, {"member": "e⁻ + SiH(NEt2) → SiH + NEt2⁻", "ωB97M-V": 3.39, "PBE0-D3(BJ)": 3.31, "r²SCAN-D4": 3.2, "B2GP-PLYP-D3(BJ)": 3.37, "CCSD(T)": 3.35}, {"member": "e⁻ + SiH2(NEt2) → SiH2 + NEt2⁻", "ωB97M-V": 2.14, "PBE0-D3(BJ)": 2.44, "r²SCAN-D4": 2.44, "B2GP-PLYP-D3(BJ)": 2.35, "CCSD(T)": 2.2}, {"member": "e⁻ + SiH3(NEt2) → SiH3 + NEt2⁻", "ωB97M-V": 3.12, "PBE0-D3(BJ)": 2.96, "r²SCAN-D4": 2.78, "B2GP-PLYP-D3(BJ)": 3.08, "CCSD(T)": 3.05}], "agreement": {"margin": 0.05, "all methods": {"on_each_member's_sign": {"agree": 4, "disagree": 0}, "on_each_pair's_order": {"agree": 6, "disagree": 0}}, "PBE0-D3(BJ) against ωB97M-V": {"on_each_member's_sign": {"agree": 4, "disagree": 0}, "on_each_pair's_order": {"agree": 6, "disagree": 0}, "mean_difference": 0.0175, "mean_absolute_difference_as_percent_of_the_mean_size": 4.6, "mean_absolute_difference_in_changes_between_members_as_percent_of_their_mean_size": 38.2}, "r²SCAN-D4 against ωB97M-V": {"on_each_member's_sign": {"agree": 4, "disagree": 0}, "on_each_pair's_order": {"agree": 6, "disagree": 0}, "mean_difference": -0.0775, "mean_absolute_difference_as_percent_of_the_mean_size": 7.7, "mean_absolute_difference_in_changes_between_members_as_percent_of_their_mean_size": 52.7}, "B2GP-PLYP-D3(BJ) against ωB97M-V": {"on_each_member's_sign": {"agree": 4, "disagree": 0}, "on_each_pair's_order": {"agree": 6, "disagree": 0}, "mean_difference": 0.0375, "mean_absolute_difference_as_percent_of_the_mean_size": 2.3, "mean_absolute_difference_in_changes_between_members_as_percent_of_their_mean_size": 20.0}, "CCSD(T) against ωB97M-V": {"on_each_member's_sign": {"agree": 4, "disagree": 0}, "on_each_pair's_order": {"agree": 6, "disagree": 0}, "mean_difference": -0.025, "mean_absolute_difference_as_percent_of_the_mean_size": 1.9, "mean_absolute_difference_in_changes_between_members_as_percent_of_their_mean_size": 10.4}}}, {"quantity": "the threshold at 0 K of dissociative ionisation, in eV", "methods_and_checks": ["A threshold is the least energy that an electron has to bring for the parts at rest, with no barrier or resonance calculated, and a negative one means that the step gives out energy. Single points in PySCF, in a triple-zeta basis with diffuse functions (quadruple zeta for CCSD(T)), on ωB97X-D3(BJ) structures, with a shared spin–orbit shift and, unless the value is vertical, zero-point energy. A member may never have been made. Each ion has the lowest form that any start reached. Other isomers weren't searched for, and may lie lower. The check that follows covers only the members that are marked as within it. On 16 measured thresholds of dissociative ionisation (of halomethanes, three hydrides and three carbonyls), ωB97M-V is off by a mean of 0.25 eV (2.1%), which passes the limit of 3% that was set beforehand, as do its trends."], "members": [{"member": "e⁻ + Si(NEt2) → Si⁺ + NEt2 + 2 e⁻", "ωB97M-V": 11.77, "PBE0-D3(BJ)": 12.0, "r²SCAN-D4": 12.03, "B2GP-PLYP-D3(BJ)": 11.89, "CCSD(T)": 12.02}, {"member": "e⁻ + SiH(NEt2) → SiH⁺ + NEt2 + 2 e⁻", "ωB97M-V": 11.78, "PBE0-D3(BJ)": 11.97, "r²SCAN-D4": 12.01, "B2GP-PLYP-D3(BJ)": 11.9, "CCSD(T)": 12.0}, {"member": "e⁻ + SiH2(NEt2) → SiH2⁺ + NEt2 + 2 e⁻", "ωB97M-V": 11.85, "PBE0-D3(BJ)": 11.95, "r²SCAN-D4": 11.91, "B2GP-PLYP-D3(BJ)": 11.92, "CCSD(T)": 12.04}, {"member": "e⁻ + SiH3(NEt2) → SiH3⁺ + NEt2 + 2 e⁻", "ωB97M-V": 11.75, "PBE0-D3(BJ)": 11.77, "r²SCAN-D4": 11.72, "B2GP-PLYP-D3(BJ)": 11.76, "CCSD(T)": 11.88}], "agreement": {"margin": 0.05, "all methods": {"on_each_member's_sign": {"agree": 4, "disagree": 0}, "on_each_pair's_order": {"agree": 1, "disagree": 2, "too_close_to_tell": 3}}, "PBE0-D3(BJ) against ωB97M-V": {"on_each_member's_sign": {"agree": 4, "disagree": 0}, "on_each_pair's_order": {"agree": 1, "disagree": 0, "too_close_to_tell": 5}, "mean_difference": 0.135, "mean_absolute_difference_as_percent_of_the_mean_size": 1.1, "mean_absolute_difference_in_changes_between_members_as_percent_of_their_mean_size": 232.3}, "r²SCAN-D4 against ωB97M-V": {"on_each_member's_sign": {"agree": 4, "disagree": 0}, "on_each_pair's_order": {"agree": 1, "disagree": 2, "too_close_to_tell": 3}, "mean_difference": 0.13, "mean_absolute_difference_as_percent_of_the_mean_size": 1.2, "mean_absolute_difference_in_changes_between_members_as_percent_of_their_mean_size": 335.5}, "B2GP-PLYP-D3(BJ) against ωB97M-V": {"on_each_member's_sign": {"agree": 4, "disagree": 0}, "on_each_pair's_order": {"agree": 1, "disagree": 0, "too_close_to_tell": 5}, "mean_difference": 0.08, "mean_absolute_difference_as_percent_of_the_mean_size": 0.7, "mean_absolute_difference_in_changes_between_members_as_percent_of_their_mean_size": 122.6}, "CCSD(T) against ωB97M-V": {"on_each_member's_sign": {"agree": 4, "disagree": 0}, "on_each_pair's_order": {"agree": 1, "disagree": 0, "too_close_to_tell": 5}, "mean_difference": 0.198, "mean_absolute_difference_as_percent_of_the_mean_size": 1.7, "mean_absolute_difference_in_changes_between_members_as_percent_of_their_mean_size": 125.8}}}, {"quantity": "the threshold at 0 K of dissociative attachment, with the electron on what remains, in eV", "methods_and_checks": ["A threshold is the least energy that an electron has to bring for the parts at rest, with no barrier or resonance calculated, and a negative one means that the step gives out energy. Single points in PySCF, in a triple-zeta basis with diffuse functions (quadruple zeta for CCSD(T)), on ωB97X-D3(BJ) structures, with a shared spin–orbit shift and, unless the value is vertical, zero-point energy. A member may never have been made. Each ion has the lowest form that any start reached. Other isomers weren't searched for, and may lie lower. Thresholds of attachment aren't checked against measurements."], "members": [{"member": "e⁻ + Si(NEt2) → Si⁻ + NEt2", "ωB97M-V": 2.6, "PBE0-D3(BJ)": 2.37, "r²SCAN-D4": 2.21, "B2GP-PLYP-D3(BJ)": 2.64, "CCSD(T)": 2.5}, {"member": "e⁻ + SiH(NEt2) → SiH⁻ + NEt2", "ωB97M-V": 2.92, "PBE0-D3(BJ)": 2.54, "r²SCAN-D4": 2.34, "B2GP-PLYP-D3(BJ)": 2.89, "CCSD(T)": 2.84}, {"member": "e⁻ + SiH2(NEt2) → SiH2⁻ + NEt2", "ωB97M-V": 1.83, "PBE0-D3(BJ)": 1.78, "r²SCAN-D4": 1.66, "B2GP-PLYP-D3(BJ)": 1.99, "CCSD(T)": 1.86}, {"member": "e⁻ + SiH3(NEt2) → SiH3⁻ + NEt2", "ωB97M-V": 2.33, "PBE0-D3(BJ)": 2.23, "r²SCAN-D4": 2.11, "B2GP-PLYP-D3(BJ)": 2.5, "CCSD(T)": 2.41}], "agreement": {"margin": 0.05, "all methods": {"on_each_member's_sign": {"agree": 4, "disagree": 0}, "on_each_pair's_order": {"agree": 6, "disagree": 0}}, "PBE0-D3(BJ) against ωB97M-V": {"on_each_member's_sign": {"agree": 4, "disagree": 0}, "on_each_pair's_order": {"agree": 6, "disagree": 0}, "mean_difference": -0.19, "mean_absolute_difference_as_percent_of_the_mean_size": 7.9, "mean_absolute_difference_in_changes_between_members_as_percent_of_their_mean_size": 31.6}, "r²SCAN-D4 against ωB97M-V": {"on_each_member's_sign": {"agree": 4, "disagree": 0}, "on_each_pair's_order": {"agree": 6, "disagree": 0}, "mean_difference": -0.34, "mean_absolute_difference_as_percent_of_the_mean_size": 14.0, "mean_absolute_difference_in_changes_between_members_as_percent_of_their_mean_size": 39.5}, "B2GP-PLYP-D3(BJ) against ωB97M-V": {"on_each_member's_sign": {"agree": 4, "disagree": 0}, "on_each_pair's_order": {"agree": 6, "disagree": 0}, "mean_difference": 0.085, "mean_absolute_difference_as_percent_of_the_mean_size": 4.1, "mean_absolute_difference_in_changes_between_members_as_percent_of_their_mean_size": 20.3}, "CCSD(T) against ωB97M-V": {"on_each_member's_sign": {"agree": 4, "disagree": 0}, "on_each_pair's_order": {"agree": 6, "disagree": 0}, "mean_difference": -0.0175, "mean_absolute_difference_as_percent_of_the_mean_size": 3.0, "mean_absolute_difference_in_changes_between_members_as_percent_of_their_mean_size": 18.4}}}]}